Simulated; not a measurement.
{"formula": "Y2Ni2Zn15", "space_group": "R-3m", "property": "orbital make-up of the electronic states", "method": {"name": "r²SCAN, with Löwdin's projections of the states", "program": "our DFT code", "known_error": "In our tests on 61 crystals, our DFT code and VASP agreed within 0.05 eV on a centre and 1 point on a share nine times in ten, but another choice of orbitals often changes a share by 10 to 60% of itself, and typically moves a centre by 0.1 eV, or by 0.3 for an early metal's d and 0.7 for a metal's p."}, "notes": ["Our DFT code projects the states on free atoms' orbitals, made orthogonal by Löwdin's method, and our own script averages over energy, so counts and shares are approximate.", "A shell's centre is the mean energy of the middle 80% of its filled states, over all its element's atoms, and its marks are the means around their 10% and 90% points. Its count includes its share of the bonds, so a formally empty shell has one too.", "In our tests against measurement (in arXiv:1505.05245 and arXiv:2007.11150), r²SCAN put the d states of Zn and Cd 1.6 to 3.2 eV too high.", "Energies are from the Fermi level, and states are counted down to −12 eV, or −17 for Y 4d and Zn 3d. A shell may have gaps between its marks, so its centre is a mean and needn't be a level. Weight in a distant band can pull a mark far out, and the centre too.", "Densities of states are of both spins, and are converged to about 5%, except beside narrow peaks and in dips. Those at the Fermi level are averaged over about 0.1 eV, so beside a steep edge they take in its tail.", "The d shell of Y is wide enough to take in part of the neighbours' states, so its weight in the filled states and at the Fermi level can be too high."], "caution": "Some of these results are doubtful; see the notes after them.", "structure": {"cell": {"a": 8.768, "c": 12.843}, "sites": [["Y", "6c", 0, 0, 0.3333], ["Ni", "6c", 0, 0, 0.1014], ["Zn", "9d", 0.5, 0, 0.5], ["Zn", "18f", 0.2837, 0, 0], ["Zn", "18h", 0.1659, 0.8341, 0.4851]], "relaxed_in": "r²SCAN", "starting_structure": "a calculated one from the Alexandria database"}, "values": {"filled_shells": {"Y 4d": {"electrons_per_atom": 2.9, "centre_eV": -2.13, "lower_mark_eV": -6.7, "upper_mark_eV": -0.3}, "Ni 3d": {"electrons_per_atom": 9.1, "centre_eV": -1.47, "lower_mark_eV": -2.5, "upper_mark_eV": -0.7}, "Zn 3d": {"electrons_per_atom": 10.0, "centre_eV": -7.72, "lower_mark_eV": -8.5, "upper_mark_eV": -7.1}}, "states_at_the_fermi_level_per_eV_per_atom": 0.45, "mean_states_per_eV_per_atom_in_ranges_from_the_fermi_level": {"−1.5 to 0 eV": 0.61, "−0.3 to 0 eV": 0.39, "0 to 0.3 eV": 0.41, "0 to 1.5 eV": 0.25}, "shares_at_the_fermi_level_percent": {"Y 4d": 28, "Ni 3d": 20, "Zn 3d": 2, "the rest": 50}, "states_at_the_fermi_level_per_eV_per_atom_of_its_element": {"Y 4d": 1.19, "Ni 3d": 0.87, "Zn 3d": 0.011}}, "ground_state": {"method": "r²SCAN", "program": "our DFT code", "energy_above_hull_meV_per_atom": 58, "magnetic_order": "none"}, "notes_on_the_results": {"notes": ["Within 1.5 eV of the Fermi level the density of states, per eV and atom and averaged over about 0.1 eV, is highest (0.93) at −1.00 eV. It stays above half of that from −2.38 to −0.48 eV, which reaches beyond those 1.5 eV. Within 1.5 eV of the Fermi level it is lowest (0.17) at +1.35 eV.", "The rest of the states lies in shells that aren't named, such as most elements' outer s, or in no orbital, as between the atoms. At the Fermi level it is so large that the named shells are a poor description. Most metals' empty p shells aren't projected on, so their neighbours' counts and shares take in part of that weight."]}, "run_times": {"this_property": ["Our DFT code, r²SCAN single point with density of states (19 atoms, 6×6×6 k-mesh, 10×10×10 k-mesh for the density of states): 37 s on 16 vCPUs (AMD EPYC)."]}}